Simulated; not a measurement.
{"formula": "CoNb2O6", "space_group": "Pbcn", "property": "relaxed structure and ground state", "method": {"name": "revPBE+D3", "program": "dft", "in_general": "The crystal is relaxed with density functional theory in a plane-wave PAW code, using revPBE+D3, with spin. That is revPBE, a GGA functional, with the D3(BJ) correction for dispersion forces. DFT starts from a learned potential's guess (PET-MAD or PET-OMat) where that lies near the starting structure, and from the starting structure too where the guess goes far. A few collinear magnetic orders are tried wherever a moment survives, and the relaxation keeps the starting symmetry unless such an order lowers it. All this is at 0 K, for perfectly ordered crystals, without zero-point energy, spin–orbit coupling or a Hubbard U."}, "caution": "Some of these results are doubtful; see the notes after them.", "structure": {"cell": {"a": 14.108, "b": 5.745, "c": 5.036}, "sites": [["Co", "4c", 0, 0.1545, 0.25], ["Nb", "8d", 0.1595, 0.3187, 0.7424], ["O", "8d", 0.0788, 0.1184, 0.9091], ["O", "8d", 0.0942, 0.3931, 0.4182], ["O", "8d", 0.245, 0.3778, 0.0716]], "relaxed_in": "revPBE+D3", "starting_structure": "a measured one from the Crystallography Open Database", "before_relaxation": {"space_group": "Pbcn", "cell": {"a": 14.148, "b": 5.712, "c": 5.045}, "sites": [["Co", "4c", 0, 0.1818, 0.25], ["Nb", "8d", 0.1616, 0.3242, 0.7445], ["O", "8d", 0.0753, 0.1153, 0.8884], ["O", "8d", 0.0952, 0.3966, 0.4329], ["O", "8d", 0.2477, 0.3762, 0.0693]]}}, "values": {"volume_Å3_per_atom": 11.34, "density_g_per_cm3": 5.55, "formation_energy_eV_per_atom": -2.114, "band_gap_eV": 0.46, "least_direct_gap_eV": 0.46, "magnetic_order": "ferromagnetic", "net_spin_moment_μB_per_formula_unit": 3.0, "largest_atomic_spin_moment_μB": 2.46}, "measured": ["Measured at an unlisted temperature: a = 14.148 Å, b = 5.712 Å and c = 5.045 Å (Weitzel, Zeitschrift für Kristallographie 144, 238, 1976; COD 8103680). The relaxed volume is 0.1% larger. In the measured cell, the relaxed fractional coordinates put every atom within 0.16 Å of its measured place."], "notes_on_the_results": {"notes": ["Relaxed CoNb₂O₆: space group Pbcn, 36 atoms in the primitive cell, 11.34 Å³ per atom, 5.55 g/cm³", "Neighbours: Co has 6 O (2 at 2.06, 2 at 2.08 and 2 at 2.09 Å) [CoO₆ octahedron, angles 82 to 98°]. Nb has 6 O at 1.82 to 2.29 Å [NbO₆ octahedron, uneven bonds, angles 76 to 106°]. O1 has 1 Nb at 1.82 Å and 2 Co at 2.06 and 2.08 Å. O2 has 2 Nb at 1.92 and 2.09 Å and 1 Co at 2.09 Å. O3 has 3 Nb (1 at 1.96, 1 at 2.08 and 1 at 2.29 Å). The shortest Co–Co distance is 3.08 Å, Nb–Nb 3.27 Å and Co–Nb 3.48 Å.", "Formation energy: −2.114 eV per atom, from ferromagnetic hcp Co (space group P6_3/mmc), bcc Nb (space group Im-3m) and O₂ molecules.", "D3's coefficients for Co aren't steady in this crystal. As its lengths go from 85% to 102%, their change moves D3's energy by 25 meV per atom, by the program s-dftd3. In our tests of HSE06+D3, crystals in which it moved by over 8 meV per atom typically came out 2% larger in volume than in r²SCAN+rVV10, and others 3% smaller. So this cell and its energy may be false.", "Magnetism: undecided, since the lowest states are too close to rank with confidence. One has opposed spins and no net moment, and the results here are for another, which is ferromagnetic, with a net moment of 3.00 μB per formula unit (μ₀M = 0.343 T). The moments within atomic spheres, whose radii are about 0.4 of each atom's shortest bond and so grow with it, are Co 2.46, O1 0.07, O2 0.04 μB.", "No state is clearly lower than this one, of those found from 12 collinear starts. On the structure relaxed from parallel spins, rougher runs with fewer k-points give the states these energies in meV per Co, by the share of Co–Co pairs that are opposed: none at 3.08 Å, all at 4.70 Å, all at 5.74 Å and half at 7.57 Å, −0.8; none at 3.08 Å, none at 4.70 Å, none at 5.74 Å and all at 7.57 Å, −0.2; none at 3.08 Å, none at 4.70 Å, none at 5.74 Å and half at 7.57 Å, −0.1; parallel, 0; all at 3.08 Å, all at 4.70 Å, none at 5.74 Å and none at 7.57 Å, +6.5. With each relaxed and with the full k-points, the lowest of them lies 0.6 meV per Co below this state, which is too little to count. The gap depends on the order: in revPBE+D3 and on the same k-points, the other state, with opposed spins and no net moment, has a gap that is 0.14 eV wider. The list leaves out further states, from +0.1 up.", "Band gap (revPBE+D3): 0.46 eV, direct, at Γ. Both edges belong to the minority spin."], "on_the_method": {"caveats": ["D3's coefficients for Co aren't steady in this crystal. As its lengths go from 85% to 102%, their change moves D3's energy by 25 meV per atom, by the program s-dftd3. In our tests of HSE06+D3, crystals in which it moved by over 8 meV per atom typically came out 2% larger in volume than in r²SCAN+rVV10, and others 3% smaller. So this cell and its energy may be false.", "D3's coefficients change steeply with this crystal's size, which may have given it a false cell, energy, modulus or magnetic order."]}}, "run_times": {"this_calculation": ["The learned potential PET-OMat, first guess at the structure, which DFT may not use (36 atoms): 11 s on 4 vCPUs (Intel Xeon).", "revPBE+D3 single point, 7 runs (36 atoms): from 16 s (32 k-points, light settings) to 47 s (32 k-points, spin-polarised, light settings) on 4 vCPUs, summing to 3.9 min.", "revPBE+D3 single point, 13 runs: from 15 s (36 atoms, 32 k-points, spin-polarised, light settings) to 3.9 min (72 atoms, 48 k-points, spin-polarised) on 16 vCPUs, summing to 15 min.", "revPBE+D3 relaxation, 5 runs: from 14 s (36 atoms, 50 k-points, 7 steps) to 1.8 min (36 atoms, 96 k-points, spin-polarised, 9 steps) on 16 vCPUs, summing to 4.2 min.", "revPBE+D3 single point with band energies, 2 runs (36 atoms, 96 k-points, spin-polarised): 77 s (bands at 4 k-points) and 1.9 min (bands at 86 k-points) on 16 vCPUs (Intel Xeon).", "s-dftd3, D3 dispersion energies at several volumes (36 atoms): 1 s on 4 vCPUs (AMD EPYC).", "Together these used 6.3 vCPU-hours."]}}